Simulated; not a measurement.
{"reaction": "NbCl5(NH2Me) → NbCl5 + MeNH2", "what": "Loss of NH2Me from pentachloro(methylamine)niobium as a neutral molecule, in the gas", "ligands": {"NH2Me": "methylamine"}, "about": "Each species is calculated as one uncharged molecule in vacuum, in its lowest form found, whatever its form in a real solid, liquid or vapour. Molecules are chosen to fill series, and some have never been made.", "series": ["Loss of NH2Me from MCl5(NH2Me) as a neutral molecule, in the gas", "Loss of L from NbCl5L as a neutral molecule, in the gas"], "method": {"program": "The DFT code, in Gaussian basis sets, with all electrons and scalar relativity (X2C).", "structures": "Shapes, conformers and spins were searched with the learned potential OrbMol-v2. The lowest few of each spin were then relaxed in PBE0-D3(BJ), which also gave the harmonic vibrations. That used x2c-TZVPPall on C and H, and the energies' basis on other atoms.", "energies": "Single points on those structures, each with a search for lower electronic states, in x2c-TZVPPall (quadruple zeta from K on) with added diffuse functions, and with no counterpoise correction. Open shells are unrestricted, and so is a singlet where that lowers it. Each species has the spin that is lowest in ωB97M-V, which is the main method. ωB97M(2) is a double hybrid.", "CCSD(T)": "On restricted Hartree–Fock orbitals, in x2c-TZVPPall, plus MP2's change on going to x2c-QZVPPall with added diffuse functions. Hf to Hg instead have cc-pwCVTZ-PP and cc-pwCVQZ-PP, with core potentials. The valence is correlated, with any shells just under it, and the rest is frozen. It isn't extrapolated to a complete basis.", "thermal_terms": "An ideal gas at 1 bar, of rigid rotors with PBE0-D3(BJ)'s unscaled harmonic vibrations. The entropy of modes under about 100 cm⁻¹ is damped by Grimme's formula. Only one conformer counts, so entropies and free energies of floppy molecules are rough. All the methods share these terms, and the spin–orbit shift.", "charges_and_bond_orders": "Intrinsic charges and spin populations come from the DFT code's own form of intrinsic atomic orbitals, and bond orders are Wiberg–Mayer indices in similar orbitals.", "spin_orbit_coupling": "Its shift is that of self-consistent two-component PBE0, in a triple-zeta basis with spin–orbit core potentials on heavy atoms. A light degenerate radical has its first-order lowering instead, and a free F, Cl or Br atom has its hydride's shift plus that lowering (an atom's from the DFT code's built-in PBE atom)."}, "check_against_measurements": "This reaction counts as unchecked, as the check had too few cases like it. On 25 measured binding enthalpies of neutral ligands (mostly CO on transition metals, and amines and ethers on group 13), ωB97M-V is off by a mean of 13 kJ/mol (12%), and misses the marks that were set beforehand.", "check_of_the_search": "Of 139 random reactions that were searched again, with 2.5 times the effort and other random starts, 0 of 263 species and 2 of 32 saddles came out over 4 kJ/mol lower. The largest fall in a barrier was 41 kJ/mol (13%). The reaction enthalpies moved by a mean of 0.1 kJ/mol (0.04%). That leaves out 1 whose repeat hadn't ended.", "products_less_reactants": {"enthalpy_at_298_K_kJ_per_mol": {"ωB97M-V": 120.9, "PBE0-D3(BJ)": 116.7, "r²SCAN-D4": 115.0, "ωB97M(2)": 124.4, "CCSD(T)": 123.6}, "agreement": "The 5 values agree on its sign. They span 9 kJ/mol, or 8% of ωB97M-V's.", "its_parts_kJ_per_mol": {"ωB97M-V electronic energy": 130.6, "spin–orbit shift": -0.1, "PBE0-D3(BJ) zero-point energy": -11.0, "heating to 298 K": 1.4}, "PBE0-D3(BJ)_entropy_at_298_K_J_per_mol_K": 157, "ωB97M-V_Gibbs_energy_at_1_bar_kJ_per_mol": {"298 K": 74, "500 K": 42, "700 K": 10}, "D3(BJ)_dispersion's_part_of_PBE0's_value_kJ_per_mol": 20.1}, "the_broken_bond_in_PBE0-D3(BJ)": {"ligand": "NH2Me", "distances_Å": {"Nb–N": 2.347}, "bond_order": 0.36, "relaxed_force_constant_N_per_m": 105, "ligand's_intrinsic_charge_e": 0.23, "ligand's_Bader_charge_e": 0.13, "electronic_energy_to_part_the_unrelaxed_fragments_kJ_per_mol": 160, "their_relaxation_afterwards_kJ_per_mol": {"the rest": -32, "the ligand": -2}}, "ceilings_on_the_rate": {"method": "A rough ceiling, as no path was searched: the equilibrium constant, times the rate at which the two products would rejoin if every collision of hard spheres 5 Å across did so, and at most kT/h. A barrier to rejoining, a change of spin or the need to line up makes the real rate lower, perhaps by powers of ten. It's the forward rate alone, in the high-pressure limit, so a small molecule at a reactor's pressure can be far slower, and a surface far faster. The rates aren't checked against measurements, and an error of 10 kJ/mol changes one 8-fold at 300 °C. The methods share their entropies, whose error can be tenfold too, and isn't in the spread.", "200 °C": {"log10_of_the_rate_per_s": {"ωB97M-V": 4.8, "PBE0-D3(BJ)": 5.2, "r²SCAN-D4": 5.4, "ωB97M(2)": 4.4, "CCSD(T)": 4.5}, "spread_across_methods_in_powers_of_ten": 1.0, "in_ωB97M-V": {"set_by": "the products' parting", "ΔH_kJ_per_mol": 119, "log10_of_the_prefactor_of_exp(−ΔH/RT)_per_s": 17.9}}, "300 °C": {"log10_of_the_rate_per_s": {"ωB97M-V": 7.1, "PBE0-D3(BJ)": 7.5, "r²SCAN-D4": 7.6, "ωB97M(2)": 6.8, "CCSD(T)": 6.8}, "spread_across_methods_in_powers_of_ten": 0.9, "in_ωB97M-V": {"set_by": "the products' parting", "ΔH_kJ_per_mol": 118, "log10_of_the_prefactor_of_exp(−ΔH/RT)_per_s": 17.8}}, "400 °C": {"log10_of_the_rate_per_s": {"ωB97M-V": 8.7, "PBE0-D3(BJ)": 9.0, "r²SCAN-D4": 9.1, "ωB97M(2)": 8.4, "CCSD(T)": 8.5}, "spread_across_methods_in_powers_of_ten": 0.7, "in_ωB97M-V": {"set_by": "the products' parting", "ΔH_kJ_per_mol": 116, "log10_of_the_prefactor_of_exp(−ΔH/RT)_per_s": 17.7}}}, "species": [{"species": "NbCl5(NH2Me)", "name": "pentachloro(methylamine)niobium", "formula": "CH5Cl5NNb", "spin": "singlet", "starts_relaxed": {"by the learned potential": 40, "by DFT, until clearly higher": 2}, "in_PBE0-D3(BJ)": {"bonds_to_the_centre": [{"ligand": "Cl", "count": 3, "distances_Å": {"Nb–Cl": 2.338}, "bond_order": 0.88, "relaxed_force_constant_N_per_m": 186, "ligand's_intrinsic_charge_e": -0.34}, {"ligand": "Cl", "count": 1, "distances_Å": {"Nb–Cl": 2.318}, "bond_order": 0.93, "relaxed_force_constant_N_per_m": 202, "ligand's_intrinsic_charge_e": -0.31}, {"ligand": "Cl", "count": 1, "distances_Å": {"Nb–Cl": 2.266}, "bond_order": 1.07, "relaxed_force_constant_N_per_m": 259, "ligand's_intrinsic_charge_e": -0.23}, {"ligand": "NH2Me", "count": 1, "distances_Å": {"Nb–N": 2.347}, "bond_order": 0.36, "relaxed_force_constant_N_per_m": 105, "ligand's_intrinsic_charge_e": 0.23}], "angles_degrees": {"Cl–Nb–Cl": [89, 96, 98, 99, 161, 167], "Cl–Nb–N": [79, 81, 88, 175]}, "centre's_charge_e": {"intrinsic": 1.31, "Bader": 2.5}, "dipole_moment_D": 4.34, "highest_filled_level_eV": -8.47, "orbital_gap_eV": 4.62, "zero_point_energy_kJ_per_mol": 197.3, "entropy_at_298_K_J_per_mol_K": 477, "strongest_harmonic_infrared_bands_[cm⁻¹,km/mol]": [[380, 328], [397, 71], [419, 150], [1054, 116], [1248, 39]], "atoms_Å": "Nb 0.000 0.000 0.000; Cl -0.286 0.646 2.229; Cl -0.258 -0.593 -2.226; Cl 2.257 -0.175 0.096; Cl -0.180 2.233 -0.638; Cl -0.570 -2.181 0.588; C -3.193 -0.050 -1.051; N -2.334 0.230 0.106; H -2.913 0.607 -1.871; H -3.038 -1.079 -1.367; H -4.246 0.100 -0.806; H -2.597 -0.364 0.885; H -2.471 1.186 0.416"}}, {"species": "NbCl5", "name": "niobium pentachloride", "formula": "Cl5Nb", "spin": "singlet", "starts_relaxed": {"by the learned potential": 16, "by DFT, until clearly higher": 3}, "in_PBE0-D3(BJ)": {"bonds_to_the_centre": [{"ligand": "Cl", "count": 3, "distances_Å": {"Nb–Cl": 2.263}, "bond_order": 1.06, "relaxed_force_constant_N_per_m": 229, "ligand's_intrinsic_charge_e": -0.23}, {"ligand": "Cl", "count": 2, "distances_Å": {"Nb–Cl": 2.312}, "bond_order": 0.95, "relaxed_force_constant_N_per_m": 216, "ligand's_intrinsic_charge_e": -0.3}], "angles_degrees": {"Cl–Nb–Cl": [90, 120, 180]}, "centre's_charge_e": {"intrinsic": 1.28, "Bader": 2.43}, "dipole_moment_D": 0.0, "highest_filled_level_eV": -9.15, "orbital_gap_eV": 4.86, "zero_point_energy_kJ_per_mol": 17.7, "entropy_at_298_K_J_per_mol_K": 394, "strongest_harmonic_infrared_bands_[cm⁻¹,km/mol]": [[146, 7], [176, 6], [404, 246], [438, 264]], "atoms_Å": "Nb 0.000 0.000 0.000; Cl -1.418 -1.744 0.259; Cl -1.399 1.328 1.274; Cl 1.399 -1.327 -1.276; Cl -0.253 1.413 -1.749; Cl 1.671 0.332 1.489"}}, {"species": "MeNH2", "name": "methylamine", "formula": "CH5N", "smiles": "CN", "spin": "singlet"}], "run_times": ["search over shapes, conformers and spins, with the learned potential OrbMol-v2, 3 runs (6 to 13 atoms): 12 to 84 s each on 4 vCPUs (AMD EPYC, Intel Xeon).", "PBE0-D3(BJ) relaxations and vibrations, in the DFT code (13 atoms): 660 s on 8 vCPUs (AMD EPYC).", "single points in four functionals, with PBE0's charges and bond orders, in the DFT code (13 atoms): 122 s on 8 vCPUs (AMD EPYC).", "PBE0-D3(BJ) relaxations and vibrations, in the DFT code, 2 runs (6 to 7 atoms): 18 to 376 s each on 4 vCPUs (AMD EPYC).", "single points in four functionals, with PBE0's charges and bond orders, in the DFT code, 2 runs (6 to 7 atoms): 11 to 69 s each on 4 vCPUs (AMD EPYC).", "PBE0 single points without and with spin–orbit coupling, in the DFT code (13 atoms): 31 s on 8 vCPUs (AMD EPYC).", "CCSD(T) in a triple-zeta basis, and MP2 in a quadruple-zeta one, in the DFT code, 2 runs (6 to 13 atoms): 39 to 483 s each on 16 vCPUs (AMD EPYC).", "PBE0 single points without and with spin–orbit coupling, in the DFT code, 2 runs (6 to 7 atoms): 3 to 12 s each on 4 vCPUs (AMD EPYC).", "CCSD(T) in a triple-zeta basis, and MP2 in a quadruple-zeta one, in the DFT code (7 atoms): 5 s on 4 vCPUs (AMD EPYC).", "PBE0-D3(BJ) single points of the two unrelaxed fragments, in the DFT code (6 atoms): 18 s on 4 vCPUs (AMD EPYC)."]}